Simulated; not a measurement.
{"formula": "Bi7O5F11", "space_group": "C2", "property": "surface energy and band edges", "of": {"face": "(1 0 0)", "termination": "F, with BiF at 0.71 Å beneath it as cut"}, "method": {"name": "r²SCAN on a slab, with HSE06 for the band edges that are marked so", "program": "dft", "known_error": "In our tests on ten faces, ionisation energies were on average 0.4 eV off in HSE06 and 0.8 in r²SCAN, and up to 1.1 and 1.7 too low (MgO), and seven faces' affinities 0.3 and 0.4 eV off on average, and up to 0.9 and 1.2; the surface energy is untested."}, "notes": ["The band edges are the crystal's own, and leave out the face's states in the gap.", "The cut parts a slightly buckled plane of atoms, and a face that ends in the whole plane can have very different values.", "The cut breaks 7.9 Bi–F (2.30 to 2.64 Å) bonds per nm², besides 7.9 Bi–F (2.68 to 2.73 Å) contacts, for the two new faces together.", "The slab is bare and stoichiometric. A learned potential (PET-OMat) chose its cut and starting positions, from which r²SCAN relaxed it, with its middle held. A reconstruction may have been missed.", "The remaining notes are on the crystal's structure and ground state.", "With spin–orbit coupling a gap in r²SCAN is usually too narrow, so it needn't be nearer the real one than the gap without."], "values": {"surface_energy_J_per_m2": 0.39, "ionisation_energy_eV": 7.12, "electron_affinity_eV": 2.59, "ionisation_energy_hse06_eV": 7.67, "electron_affinity_hse06_eV": 2.36, "gap_at_face_eV": 4.41, "empty_surface_states_below_conduction_bottom_eV": 0.13, "tensile_surface_stress_averaged_over_directions_N_per_m": 0.3, "outer_atoms_move_out_from_slab_middle_A": {"F": -0.03}}, "structure": {"cell": {"a": 13.547, "b": 5.536, "c": 9.178, "beta": 95.73}, "sites": [["Bi", "2a", 0, 0, 0], ["Bi", "4c", 0.0693, 0.6078, 0.7119], ["Bi", "4c", 0.1251, 0.0232, 0.4206], ["Bi", "4c", 0.193, 0.5953, 0.1392], ["O", "2b", 0, 0.8096, 0.5], ["O", "4c", 0.0573, 0.8233, 0.2257], ["O", "4c", 0.107, 0.7295, 0.9499], ["F", "2b", 0, 0.3037, 0.5], ["F", "4c", 0.0578, 0.3321, 0.2169], ["F", "4c", 0.1418, 0.972, 0.6918], ["F", "4c", 0.179, 0.2434, 0.981], ["F", "4c", 0.1894, 0.6587, 0.4643], ["F", "4c", 0.2439, 0.9671, 0.2419]], "relaxed_in": "r²SCAN", "starting_structure": "a measured one from the Crystallography Open Database", "slab": {"atoms": 69, "thickness_A": 20.2, "surface_cell": {"a": 5.54, "b": 9.18, "gamma": 90.0}}}, "ground_state": {"method": "r²SCAN", "program": "dft", "energy_above_hull_meV_per_atom": 0, "magnetic_order": "none"}, "notes_on_the_results": {"notes": ["Relaxing forms new Bi–F bonds of 2.45 Å in place of severed ones.", "The values leave out spin–orbit coupling, which takes the crystal's gap from 4.53 to 3.95 eV, and can move both band edges.", "The remaining notes are on the crystal's structure and ground state.", "Without spin–orbit coupling, a wide gap in r²SCAN of an oxide of Bi is typically within about 10% of the measured edge of absorption."]}, "run_times": {"this_property": ["The learned potential PET-OMat, first guess at the structure, which DFT may not use (23 atoms): 11 s on 4 vCPUs (AMD EPYC).", "The learned potential PET-OMat, screening and relaxations of candidate slabs, 6 runs: from 69 s (at most 128 atoms, 1 face) to 11 min (at most 128 atoms, 18 faces) on 16 vCPUs (AMD EPYC), summing to 21 min.", "r²SCAN single point, 11 runs: from 12 s (23 atoms, 54 k-points) to 7.8 min (92 atoms, 50 k-points, cell with vacuum) on 16 vCPUs (AMD EPYC), summing to 19 min.", "r²SCAN single point, 5 runs: from 23 s (23 atoms, 48 k-points) to 41 s (46 atoms, 6 k-points, cell with vacuum) on 4 vCPUs (AMD EPYC), summing to 2.7 min.", "r²SCAN relaxation in a fixed cell, 2 runs (6 k-points, cell with vacuum): 21 s (46 atoms, 6 steps) and 35 s (69 atoms, 5 steps) on 16 vCPUs (AMD EPYC).", "r²SCAN single point with band energies (69 atoms, 12 k-points, bands at 18 k-points, cell with vacuum): 77 s on 16 vCPUs (AMD EPYC).", "r²SCAN single point with band energies, 2 runs (23 atoms, bands at 1 k-point): 14 s (24 k-points) and 16 s (30 k-points) on 4 vCPUs (AMD EPYC).", "HSE06 single point with band energies (23 atoms, 24 k-points, bands at 5 k-points): 61 s on 16 vCPUs (AMD EPYC).", "HSE06 single point (46 atoms, 6 k-points, cell with vacuum): 84 s on 16 vCPUs (AMD EPYC).", "Together these used 12 vCPU-hours.", "These runs were for 7 cuts of its faces together."]}}